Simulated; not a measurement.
{"formula": "Ca2Pt3Sb", "space_group": "R-3m", "property": "electric field gradients and quadrupole couplings", "method": {"name": "r²SCAN", "program": "dft", "known_error": "These runs use's own PAW data, which differ from the ground state's."}, "notes": ["The gradients are for atoms at rest. Vzz is the tensor's principal value of largest size. A coupling is the size of eQVzz/h, for the isotope's tabulated quadrupole moment Q (Stone, IAEA, INDC(NDS)-0833, 2021).", "Spin–orbit coupling is left out, which can move the gradients at and beside Pt and Sb. In our tests it moved some heavy elements' by next to nothing, and Bi's in Bi₂Se₃ by over half.", "We haven't compared a gradient at Pt with measurement, so the known error doesn't cover it."], "caution": "Some of these results are doubtful; see the notes after them.", "values": {"sites": {"Ca": {"Vzz_1e21_V_per_m2": -0.65, "asymmetry": 0.0, "isotope": "43Ca", "quadrupole_coupling_size_MHz": 0.646, "highest_NQR_line_MHz": 0.138}, "Pt": {"Vzz_1e21_V_per_m2": -18.7, "asymmetry": 0.5, "Vzz_axis": "at 63° to its shortest bond (to Sb)"}, "Sb": {"Vzz_1e21_V_per_m2": 10.5, "asymmetry": 0.0, "isotope": "121Sb", "quadrupole_coupling_size_MHz": 138, "highest_NQR_line_MHz": 41.4}}}, "structure": {"cell": {"a": 5.631, "c": 13.038}, "sites": [["Ca", "6c", 0, 0, 0.377], ["Pt", "9d", 0.5, 0, 0.5], ["Sb", "3a", 0, 0, 0]], "relaxed_in": "r²SCAN", "starting_structure": "a calculated one from the Alexandria database"}, "ground_state": {"method": "r²SCAN", "program": "dft", "energy_above_hull_meV_per_atom": 81, "magnetic_order": "none"}, "notes_on_the_results": {"notes": ["By Löwdin's projections in the DFT code, Pt's d orbitals hold 9.09 electrons, and dxy + dx²−y² − (dxz + dyz)/2 − dz² is +0.06, with z along the axis of Vzz. These counts move charge from anions to cations, so they compare only between sites with like neighbours, and to about 0.03 electron. A positive imbalance makes Vzz more positive, but uneven p orbitals, which aren't counted, often outweigh it.", "The gradient at Pt is what is left of large parts that cancel.", "At Ca and Sb, a coarser mesh of k-points may change the gradient by up to a quarter, or by 0.04 × 10²¹ V/m² where it is small."]}, "run_times": {"this_property": ["r²SCAN single point with electric field gradients (6 atoms, 15×15×15 k-mesh): 50 s on 4 vCPUs (Intel Xeon).", "r²SCAN single point with electric field gradients on a coarser k-mesh as a check (6 atoms, 12×12×12 k-mesh): 28 s on 4 vCPUs (Intel Xeon).", "r²SCAN single point (6 atoms, 9×9×9 k-mesh): 23 s on 4 vCPUs (Intel Xeon).", "Together these used 6.7 vCPU-minutes."]}}